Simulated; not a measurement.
{"formula": "Li4Mn3O7", "space_group": "P-1", "property": "relaxed structure and formation energy", "method": {"name": "r²SCAN+U (U = 1.7 eV on Mn)", "program": "dft", "known_error": "On oxides and halides with a U in our tests, it missed measured formation enthalpies by 0.03 eV per atom and volumes by 1% on average. Its competing phases and elements may have used any of our builds. Put on one zero, their energies agreed within 0.13 meV per atom in nine of ten, but about one magnetic run in fifty ended in another state."}, "notes": ["A learned potential took the relaxation's first steps, and DFT finished it. No distortion of lower symmetry was looked for, except any that an order of spins or orbitals brings, so the crystal may be unstable against one.", "The hull is built from a list of measured and predicted phases of these elements, in the same method. Most of those were relaxed by a learned potential and then loosely by DFT, which in a few left the potential's cell as it was.", "The energies of the metals with a U, and of O₂, F₂ and Cl₂, each have a shift that is fitted to measured formation enthalpies.", "A label such as Li1 counts that element's sites, in the structure's order.", "The formation energy is relative to bcc Li, Mn's fitted energy and O₂'s fitted energy.", "In our tests on oxides, the gap in r²SCAN with a U missed measured ones by 0.5 eV on average, and was about as often too wide as too narrow.", "r²SCAN+U can choose the wrong magnetic order, or give one to a crystal that really has none."], "caution": "Some of these results are doubtful; see the notes after them.", "structure": {"cell": {"a": 5.01, "b": 5.276, "c": 9.926, "alpha": 102.6, "beta": 101.4, "gamma": 95.51}, "sites": [["Li", "1a", 0, 0, 0], ["Li", "1b", 0, 0, 0.5], ["Li", "2i", 0.1368, 0.5715, 0.1436], ["Li", "2i", 0.2976, 0.1671, 0.2866], ["Li", "2i", 0.4039, 0.7058, 0.4334], ["Mn", "2i", 0.1432, 0.5697, 0.642], ["Mn", "2i", 0.285, 0.1409, 0.782], ["Mn", "2i", 0.4269, 0.7136, 0.9285], ["O", "2i", 0.027, 0.7459, 0.3218], ["O", "2i", 0.0827, 0.7671, 0.8168], ["O", "2i", 0.1968, 0.3795, 0.4663], ["O", "2i", 0.2312, 0.3388, 0.9625], ["O", "2i", 0.3302, 0.8937, 0.6186], ["O", "2i", 0.3691, 0.911, 0.1049], ["O", "2i", 0.4848, 0.5151, 0.7496]], "relaxed_in": "r²SCAN+U (U = 1.7 eV on Mn)", "before_relaxation": {"source": "a calculated one from the Alexandria database", "space_group": "P-1", "cell": {"a": 5.096, "b": 5.35, "c": 10.105, "alpha": 102.37, "beta": 101.22, "gamma": 95.83}, "sites": [["Li", "1a", 0, 0, 0], ["Li", "1b", 0, 0, 0.5], ["Li", "2i", 0.1372, 0.5722, 0.143], ["Li", "2i", 0.2971, 0.1663, 0.2859], ["Li", "2i", 0.4057, 0.7079, 0.4327], ["Mn", "2i", 0.1429, 0.5696, 0.6416], ["Mn", "2i", 0.2838, 0.1403, 0.781], ["Mn", "2i", 0.4278, 0.7141, 0.9293], ["O", "2i", 0.029, 0.748, 0.3216], ["O", "2i", 0.0848, 0.769, 0.8168], ["O", "2i", 0.197, 0.3794, 0.4662], ["O", "2i", 0.2311, 0.3394, 0.962], ["O", "2i", 0.3323, 0.8961, 0.6181], ["O", "2i", 0.3702, 0.9124, 0.1054], ["O", "2i", 0.4833, 0.5134, 0.7503]]}}, "values": {"formation_energy_eV_per_atom": -2.156, "energy_above_hull_meV_per_atom": 30, "band_gap_eV": 1.47, "gap_is_direct": false, "least_direct_gap_eV": 1.62, "density_g_per_cm3": 4.07, "volume_Å3_per_atom": 8.87, "magnetic_order": "ferrimagnetic", "kind_of_order_is_decided_in_this_method": false, "net_moment_μB_per_formula_unit": 3.0, "dimensions_of_bonding": 3, "is_polar": false, "nearest_neighbours_Å": {"Mn–O": 1.9, "Li–O": 2.0}, "neighbours": {"Li1, Li2 and Li3": "6 O at 2.01 to 2.27 Å [LiO₆ octahedron, uneven bonds, angles 80 to 100°]", "Li4 and Li5": "6 O (5 at 2.00 to 2.19 and 1 at 2.59 to 2.62 Å) [LiO₆ octahedron, uneven bonds, angles 81 to 97°]", "Mn1": "6 O at 1.90 to 1.95 Å [MnO₆ octahedron, angles 85 to 94°]", "Mn2 and Mn3": "6 O (4 at 1.91 to 1.95 and 2 at 2.24 to 2.26 Å) [MnO₆ octahedron, uneven bonds, angles 80 to 101°]", "O1 and O5": "2 Mn at 1.91 to 1.95 Å and 4 Li (3 at 2.00 to 2.05 and 1 at 2.59 to 2.62 Å)", "O2, O4, O6 and O7": "3 Mn (2 at 1.91 to 1.95 and 1 at 2.24 to 2.26 Å) and 3 Li at 2.05 to 2.19 Å", "O3": "2 Mn at 1.90 Å and 4 Li at 2.04 to 2.27 Å"}, "shortest_distances_of_other_pairs_Å": {"Li–Li": 2.76, "Li–Mn": 2.78, "Mn–Mn": 2.8}, "lowest_mixture_of_other_formulas": [{"formula": "LiMnO2", "space_group": "P2_1/c", "share_of_atoms": 0.571, "formation_energy_eV_per_atom": -2.177, "structure_is_by_analogy": true}, {"formula": "Li2MnO3", "space_group": "C2/m", "share_of_atoms": 0.429, "formation_energy_eV_per_atom": -2.198}], "energy_above_that_mixture_meV_per_atom": 30}, "notes_on_the_results": {"notes": ["Through its 6 O, each Li shares edges with 6 to 8 Li and 4 to 6 Mn, and corners with 0 to 6 Li (Li–O–Li 164 to 175°) and 0 to 6 Mn. Through its 6 O, Mn1 shares edges with 8 Li and 4 Mn, and corners with 6 Li. Through its 6 O, Mn2 shares edges with 7 Li and 5 Mn, and corners with 6 Li. Through its 6 O, Mn3 shares edges with 6 Li and 6 Mn, and corners with 6 Li.", "The LiMnO₂ in the mixture lies 10 meV per atom below a measured form, which is in space group Pmmn (COD 4001898).", "The magnetic order is undecided, since the lowest states are too close to rank with confidence.", "The gap depends on the order: in r²SCAN+U and on the same k-points, another state, with opposed spins and no net moment, has a gap that is 0.19 eV wider.", "Occupations of the d shells' natural orbitals, out of 1 for each spin, with U = 1.7 eV on Mn: Mn1, majority 1.00, 0.99 × 2, 0.51, 0.48 and minority 0.33, 0.32, 0.13, 0.12 × 2; Mn2, majority 1.00, 0.99 × 2, 0.98, 0.46 and minority 0.26, 0.15, 0.10, 0.07 × 2; Mn3, majority 1.00 × 3, 0.98, 0.46 and minority 0.26, 0.15, 0.10, 0.08 × 2.", "The electrons with a U may settle in several states, and this is the lowest that a search found in this cell.", "The band gap is indirect, from the zone-boundary point k = (0.5, 0, 0) to the zone-boundary point k = (0.5, −0.5, 0). Both edges of the gap belong to the majority spin. The least direct gap within one spin lies at the zone-boundary point k = (0.5, −0.5, 0). Here k is in the reciprocal axes of the conventional cell."]}, "run_times": {"relaxation_and_ground_state": ["The learned potential PET-OMat, first guess at the structure, which DFT may not use (28 atoms): 10 s on 4 vCPUs (AMD EPYC).", "r²SCAN+U single point, 55 runs (spin-polarised): from 4 s (28 atoms, 24 k-points, light settings) to 63 s (56 atoms, 84 k-points) on 16 vCPUs, summing to 18 min.", "r²SCAN+U search for the lowest filling of the orbitals, 2 runs (28 atoms, 12 k-points, spin-polarised, light settings): 30 to 98 s each on 4 vCPUs (Intel Xeon).", "r²SCAN+U relaxation, 3 runs (spin-polarised): from 24 s (28 atoms, 40 k-points, 6 steps) to 47 s (56 atoms, 20 k-points, 6 steps) on 16 vCPUs (Intel Xeon), summing to 96 s.", "r²SCAN+U single point with band energies, 3 runs (28 atoms, 168 k-points, spin-polarised): from 39 s (bands at 15 k-points) to 85 s (bands at 147 k-points) on 16 vCPUs (Intel Xeon), summing to 3.2 min.", "Together these used 6.1 vCPU-hours."]}}